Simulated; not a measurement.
{"formula": "Cs2BaInBi2", "space_group": "Pmc2_1", "property": "electric field gradients and quadrupole couplings", "method": {"name": "r²SCAN+rVV10", "program": "dft", "known_error": "In our tests on 74 crystals, 83 quadrupole couplings of various elements lay typically 10% from the measured ones, and within 25% four times in five, though small ones can be far off."}, "notes": ["The gradients are for atoms at rest. Vzz is the tensor's principal value of largest size. A coupling is the size of eQVzz/h, for the isotope's tabulated quadrupole moment Q (Stone, IAEA, INDC(NDS)-0833, 2021, and for Bi arXiv:2503.19488). A site's number counts its element's sites in the structure's order. The gradients are calculated with harder PAW data than usual, which can change the gradients at elements other than Bi by about a tenth.", "Spin–orbit coupling is left out, which can move the gradients at and beside In and Bi. In our tests it moved some heavy elements' by next to nothing, and Bi's in Bi₂Se₃ by over half."], "caution": "Some of these results are doubtful; see the notes after them.", "values": {"sites": {"Cs1": {"Vzz_1e21_V_per_m2": -7.1, "asymmetry": 0.71, "isotope": "133Cs", "quadrupole_coupling_size_MHz": 0.589, "highest_NQR_line_MHz": 0.119}, "Cs2": {"Vzz_1e21_V_per_m2": -9.02, "asymmetry": 0.9, "isotope": "133Cs", "quadrupole_coupling_size_MHz": 0.748, "highest_NQR_line_MHz": 0.146}, "Ba": {"Vzz_1e21_V_per_m2": 7.06, "asymmetry": 0.43, "isotope": "137Ba", "quadrupole_coupling_size_MHz": 40.3, "highest_NQR_line_MHz": 20.7}, "In": {"Vzz_1e21_V_per_m2": 6.09, "asymmetry": 0.12, "isotope": "115In", "quadrupole_coupling_size_MHz": 114, "highest_NQR_line_MHz": 18.9}, "Bi1": {"Vzz_1e21_V_per_m2": 77.6, "asymmetry": 0.3, "Vzz_axis": "along a", "isotope": "209Bi", "quadrupole_coupling_size_MHz": 792, "highest_NQR_line_MHz": 131}, "Bi2": {"Vzz_1e21_V_per_m2": 48.5, "asymmetry": 0.95, "Vzz_axis": "at 30° to its shortest bond (to In)", "isotope": "209Bi", "quadrupole_coupling_size_MHz": 495, "highest_NQR_line_MHz": 76.1}}}, "structure": {"cell": {"a": 5.72, "b": 10.401, "c": 8.449}, "sites": [["Cs", "2a", 0, 0.1567, 0], ["Cs", "2b", 0.5, 0.0632, 0.3008], ["Ba", "2a", 0, 0.4727, 0.2931], ["In", "2b", 0.5, 0.321, 0.6413], ["Bi", "2a", 0, 0.2144, 0.5666], ["Bi", "2b", 0.5, 0.3919, 0.0165]], "relaxed_in": "r²SCAN+rVV10", "starting_structure": "a calculated one from the Alexandria database"}, "ground_state": {"method": "r²SCAN+rVV10", "program": "dft", "energy_above_hull_meV_per_atom": 33, "magnetic_order": "none"}, "notes_on_the_results": {"notes": ["By Löwdin's projections, Bi1's p orbital along the axis of Vzz holds 0.97 electrons, and the two across it 1.33 each on average; Bi2's p orbital along the axis of Vzz holds 1.07 electrons, and the two across it 1.29 each on average. These counts move charge from anions to cations, so they compare only between sites with like neighbours, and to about 0.03 electron. In our tests such counts followed large changes of a gradient, but not always those of about 10%.", "At Cs1, Cs2, Ba and In, a coarser mesh of k-points may change the gradient by up to a quarter, or by 0.04 × 10²¹ V/m² where it is small.", "Where the asymmetry is near 1, Vzz's sign and axis say little.", "The remaining notes are on the crystal's structure and ground state.", "The crystal's relaxation moved far from the starting structure.", "Spin–orbit coupling takes the ground state's density of states at the Fermi level from 0.17 to 0.21 per eV per atom."]}, "run_times": {"this_property": ["r²SCAN+rVV10 single point with electric field gradients, 2 runs (12 atoms, 800 eV cutoff): 98 s (200 k-points) and 2.6 min (400 k-points) on 16 vCPUs (Intel Xeon).", "r²SCAN+rVV10 single point (12 atoms, 200 k-points): 37 s on 16 vCPUs (Intel Xeon).", "Together these used 78 vCPU-minutes."]}}